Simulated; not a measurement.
{"formula": "C14H18Cl2CrN2", "space_group": "P-1", "property": "magnetic ground state among collinear orders", "method": {"name": "r²SCAN+rVV10", "program": "dft", "known_error": "On insulators without a U in our tests, it told rightly whether a magnet has a net moment or is an antiferromagnet in 124 of 135, missed measured ordered moments by 0.4 μB on average, and gave an order to 9 of 22 that really have none. Its competing phases and elements may have used any of our builds. Put on one zero, their energies agreed within 0.13 meV per atom in nine of ten, but about one magnetic run in fifty ended in another state."}, "notes": ["The moments are spins alone, and a site's is that within a sphere whose radius is about 0.4 of its atom's shortest bond.", "Without a U, the gap in r²SCAN+rVV10 of a compound with moments on an open d shell can be several times too narrow."], "caution": "Some of these results are doubtful; see the notes after them.", "values": {"magnetic_order": "ferromagnetic", "kind_of_order_is_decided_in_this_method": false, "net_moment_μB_per_formula_unit": 4.0, "magnetisation_T": 0.13, "site_moments_μB": {"N": -0.03, "Cr": 3.1}, "list_of_orders": [{"order": "spins opposed in all of the Cr–Cr pairs at 7.51 Å, all at 7.70 Å and none at 7.81 Å", "energy_meV_per_magnetic_atom": -0.3}, {"order": "spins opposed in none of the Cr–Cr pairs at 7.51 Å, all at 7.70 Å and none at 7.81 Å", "energy_meV_per_magnetic_atom": -0.2}, {"order": "spins opposed in all of the Cr–Cr pairs at 7.51 Å, none at 7.70 Å and all at 7.81 Å", "energy_meV_per_magnetic_atom": -0.2}, {"order": "spins opposed in none of the Cr–Cr pairs at 7.51 Å, none at 7.70 Å and all at 7.81 Å", "energy_meV_per_magnetic_atom": -0.1}, {"order": "parallel spins", "energy_meV_per_magnetic_atom": 0}]}, "structure": {"cell": {"a": 7.701, "b": 7.515, "c": 7.814, "alpha": 115.39, "beta": 112.55, "gamma": 94.75}, "sites": [["N", "2i", 0.2792, 0.1092, 0.2619], ["H", "2i", 0.0479, 0.2386, 0.4658], ["H", "2i", 0.0732, 0.3771, 0.337], ["H", "2i", 0.1944, 0.6558, 0.2709], ["H", "2i", 0.2049, 0.4954, 0.6189], ["H", "2i", 0.2584, 0.7111, 0.0026], ["H", "2i", 0.2748, 0.9638, 0.6206], ["H", "2i", 0.2944, 0.8691, 0.8966], ["H", "2i", 0.4621, 0.5081, 0.2276], ["H", "2i", 0.4925, 0.7895, 0.0222], ["Cr", "1a", 0, 0, 0], ["C", "2i", 0.152, 0.3505, 0.4697], ["C", "2i", 0.3191, 0.2713, 0.4517], ["C", "2i", 0.3427, 0.7217, 0.4025], ["C", "2i", 0.3643, 0.8381, 0.0278], ["C", "2i", 0.3861, 0.8918, 0.5964], ["C", "2i", 0.4224, 0.0254, 0.238], ["C", "2i", 0.4923, 0.6406, 0.3777], ["Cl", "2i", 0.1129, 0.2069, 0.8883]], "relaxed_in": "r²SCAN+rVV10", "starting_structure": "a measured one from the Crystallography Open Database"}, "ground_state": {"method": "r²SCAN+rVV10", "program": "dft", "energy_above_hull_meV_per_atom": 133}, "notes_on_the_results": {"notes": ["By their coarse meshes of k-points, the list's energies can be several meV off.", "Its volume ends 7% smaller than in the measured structure from which it began. The calculation leaves out thermal and zero-point expansion.", "The magnetic order is undecided, since the lowest states are too close to rank with confidence. One of them has opposed spins and no net moment, and the values are for another. The spins lie 7.5 Å or more apart and hardly couple, so they would be paramagnetic at all but the lowest temperatures.", "No state is clearly lower than this one, of those found from eight collinear starts. The list's distances and energies, per Cr, are from rougher runs with fewer k-points, on the structure relaxed from parallel spins. With the full k-points, and relaxed only where that promised a gain, the best other state lies 0.3 meV per Cr lower. That is so slight that parallel spins are shown by convention. The gap depends on the order: in r²SCAN+rVV10 and on the same k-points, another state, with opposed spins and no net moment, has a gap that is 0.11 eV wider. The list leaves out further states, from −0.1 up.", "Other spin states of Cr were relaxed from the one that is given, of a net 4 μB per Cr, with any net moment held. They kept its symmetry, so another distortion could lower them. The state of 2 μB lies 1114 meV per Cr higher. Removing the spin costs 3.5 eV with no atom moved, so that wasn't relaxed."]}}